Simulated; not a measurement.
{"material": "amorphous Sn₇₀Ga₂₅Ge₅ oxide", "family": "amorphous oxide semiconductors", "design": {"base": "Sn", "second": "Ga", "second_percent": 25, "third": "Ge", "third_percent": 5, "fourth": null, "fourth_percent": 0}, "nominal_atomic_percent": {"Ga": 8.7, "Ge": 1.74, "O": 65.22, "Sn": 24.35}, "method": "One cell of this glass, which learned potentials quenched from the melt and DFT then relaxed. One cell's values scatter about the glass's. Springs kept the hot anions from pairing. So fast a quench leaves more disorder than a real glass has, and the composition may really crystallise or unmix. VASP then calculated the cells in r²SCAN+rVV10 at one k-point, without spin. A cell counts as relaxed if no force is over 0.15 eV/Å. A learned potential proposes how the ions follow a strain or a field, and directions in which it slides are pinned. That can leave one cell's modulus a fifth too high. The moduli are Voigt's averages, an upper bound. Neighbours are counted within 1.32 times the cation's usual distance to its three nearest anions, and their means are over the cations. The mean bond length averages each kind of bond's median. The formation energy is from the elements' crystals and molecules, whose runs had their own cutoff and k-meshes, with no correction. The electrons' responses are plain r²SCAN's. ε∞ is from our DFT code, by perturbation theory on a 3×3×3 mesh, with the cells as VASP had relaxed them. The ions' part of κ is VASP's, with Born charges from a finite field at one k-point. The spectrum is VASP's, of independent electrons on a 3×3×3 mesh, with the empty bands raised by HSE06's shift. Tauc's line is fitted where α is 30,000 to 200,000 per cm, and no gap is given where it ends well below the cells' lowest transitions. The index is at 633 nm, from our DFT code's ε∞, with that spectrum's dispersion.", "check_against_measurements": {"summary": "Against measurements on dense films and bulk glasses of oxides and oxynitrides, this method's mean error, and its root-mean-square error in a change, were: density 1% low and 5% (45 cases); Young's modulus 18% low and 21% (29 cases); index 1% high and 3% (34 cases); dielectric constant κ 3% low and 37% (76 cases); Tauc gap 13% low and 23% (31 cases, and 1 with no value). Over amorphous materials of all sorts, they were 1% high and 2% for 50 bond lengths, and 1% high and 13% for 53 coordination numbers. No formation energy or thermal conductivity was compared. Those cases had ε∞ from VASP's finite field at one k-point, so the index and κ with our DFT code's ε∞ haven't been compared with measurements.", "properties": {"density": {"bar": "met", "least_change_taken_as_resolved": "12%"}, "Young's modulus": {"bar": "missed, with an error in a change of 21% (23% among films), against a bar of 11% and 64% for predicting no change", "least_change_taken_as_resolved": "26%"}, "refractive index": {"bar": "missed, with an error in a change of 4.1% among films, against a bar of 3.5% and 19% for predicting no change", "least_change_taken_as_resolved": "7%"}, "dielectric constant κ": {"bar": "missed, with an error in a change of 37% (45% among films), against a bar of 15% and 90% for predicting no change", "least_change_taken_as_resolved": "57%"}, "mean bond length": {"bar": "missed, with an error in a change of 2.7% among films, against a bar of 2% and 22% for predicting no change", "least_change_taken_as_resolved": "4%"}, "mean coordination number": {"bar": "missed, with an error in a change of 13% (15% among films), against a bar of 10% and 69% for predicting no change", "least_change_taken_as_resolved": "17%"}}}, "atoms_in_the_cell": {"Ga": 8, "Ge": 2, "O": 64, "Sn": 24}, "density_g_per_cm3": 5.917, "youngs_modulus_gpa": 109.545, "mean_coordination": 5.588, "mean_bond_length_angstrom": 2.027, "formation_energy_ev_per_atom": -1.768, "static_dielectric_constant": 12.983, "refractive_index": 2.019, "tauc_gap_ev": 2.65, "bulk_modulus_gpa": 103.282, "shear_modulus_gpa": 41.393, "electronic_dielectric_constant": 3.91, "hse06_gap_between_levels_at_gamma_ev": 2.506, "failures": [], "structure_from_the_learned_potential": {"cubic_cell_side_angstrom": 10.879, "positions_angstrom": {"Ga": [[2.585, 5.872, 0.257], [10.179, 7.331, 6.923], [6.058, 10.254, 9.247], [6.104, 5.302, 3.375], [7.981, 9.476, 6.537], [10.568, 2.648, 3.16], [5.799, 7.287, 0.41], [8.293, 8.567, 9.261]], "Ge": [[10.748, 2.256, 10.53], [10.566, 5.153, 9.274]], "O": [[4.387, 10.497, 10.248], [8.691, 4.585, 5.595], [7.944, 4.873, 2.574], [10.735, 3.323, 8.971], [3.724, 4.413, 10.427], [2.344, 10.516, 0.965], [6.816, 3.109, 7.116], [1.136, 0.623, 7.992], [4.708, 8.998, 1.445], [4.328, 0.576, 3.638], [4.336, 8.719, 4.39], [1.14, 10.33, 3.733], [9.031, 1.728, 9.884], [8.653, 4.815, 9.311], [6.422, 9.281, 5.586], [8.548, 7.935, 7.433], [5.302, 0.186, 7.643], [1.806, 3.45, 7.062], [3.115, 2.972, 3.961], [9.274, 0.334, 1.998], [0.324, 8.893, 6.43], [1.53, 7.552, 0.575], [5.119, 4.227, 2.138], [6.323, 5.545, 10.762], [2.195, 9.568, 9.278], [4.59, 1.865, 1.156], [6.508, 8.46, 9.886], [3.034, 8.032, 6.966], [7.745, 10.16, 8.282], [3.472, 1.92, 8.91], [10.376, 6.541, 2.612], [9.095, 9.799, 4.919], [1.723, 7.633, 3.893], [10.079, 7.079, 5.086], [8.994, 2.034, 3.954], [1.66, 2.524, 10.472], [6.76, 1.358, 2.423], [2.09, 5.478, 5.202], [4.59, 5.671, 4.821], [7.417, 3.347, 0.553], [9.976, 8.417, 9.882], [9.183, 2.206, 7.031], [9.972, 2.797, 1.181], [3.988, 7.084, 10.638], [10.741, 5.874, 7.727], [0.621, 1.816, 5.121], [10.739, 4.331, 3.782], [2.951, 10.722, 5.848], [4.184, 4.182, 7.589], [2.348, 5.106, 1.877], [6.156, 2.636, 9.448], [1.141, 1.675, 2.553], [8.28, 7.227, 0.8], [10.517, 9.017, 2.218], [4.415, 2.057, 5.923], [6.181, 3.572, 4.349], [7.218, 6.667, 4.385], [6.853, 9.755, 2.755], [10.274, 5.545, 0.127], [0.224, 0.494, 10.718], [1.526, 5.324, 9.614], [6.897, 0.176, 10.863], [6.936, 0.928, 5.214], [5.72, 6.848, 2.274]], "Sn": [[10.315, 7.57, 0.79], [1.949, 9.672, 7.287], [3.112, 8.814, 0.142], [5.416, 3.702, 0.21], [0.022, 8.756, 4.291], [1.24, 5.706, 3.31], [6.124, 8.197, 3.708], [5.387, 10.847, 1.321], [2.334, 0.627, 9.96], [0.289, 2.176, 7.02], [8.074, 0.195, 3.674], [5.091, 2.251, 7.776], [3.483, 4.048, 5.675], [4.987, 2.488, 3.116], [2.269, 1.066, 4.27], [3.277, 7.227, 5.194], [8.105, 3.024, 8.64], [8.148, 1.541, 0.841], [8.213, 5.242, 0.574], [9.042, 5.699, 4.021], [5.029, 10.803, 5.585], [7.8, 2.868, 5.388], [2.589, 3.77, 8.919], [0.472, 10.787, 1.784]]}}, "structure_relaxed_by_dft": {"cubic_cell_side_angstrom": 10.87, "positions_angstrom": {"Ga": [[2.589, 5.867, 0.246], [10.162, 7.327, 6.917], [6.055, 10.267, 9.245], [6.102, 5.3, 3.372], [7.977, 9.495, 6.54], [10.572, 2.638, 3.179], [5.811, 7.289, 0.403], [8.289, 8.573, 9.26]], "Ge": [[10.747, 2.255, 10.526], [10.557, 5.143, 9.258]], "O": [[4.38, 10.506, 10.248], [8.68, 4.582, 5.586], [7.94, 4.871, 2.561], [10.745, 3.312, 8.962], [3.724, 4.407, 10.405], [2.346, 10.502, 0.981], [6.803, 3.116, 7.11], [1.115, 0.614, 7.976], [4.701, 8.992, 1.45], [4.328, 0.565, 3.62], [4.319, 8.707, 4.386], [1.146, 10.315, 3.737], [9.025, 1.72, 9.879], [8.648, 4.784, 9.302], [6.411, 9.269, 5.59], [8.53, 7.94, 7.432], [5.3, 0.191, 7.636], [1.798, 3.443, 7.045], [3.106, 2.972, 3.95], [9.27, 0.331, 2.001], [0.332, 8.882, 6.421], [1.528, 7.549, 0.581], [5.105, 4.231, 2.132], [6.318, 5.536, 10.744], [2.208, 9.562, 9.272], [4.577, 1.864, 1.15], [6.5, 8.466, 9.876], [3.027, 8.028, 6.964], [7.756, 10.192, 8.287], [3.453, 1.91, 8.874], [10.367, 6.528, 2.601], [9.102, 9.814, 4.925], [1.718, 7.624, 3.893], [10.047, 7.085, 5.075], [8.987, 2.027, 3.96], [1.673, 2.522, 10.477], [6.75, 1.361, 2.43], [2.077, 5.469, 5.205], [4.588, 5.665, 4.827], [7.405, 3.337, 0.56], [9.983, 8.409, 9.872], [9.169, 2.199, 7.021], [9.966, 2.796, 1.187], [3.993, 7.084, 10.618], [10.717, 5.849, 7.699], [0.625, 1.821, 5.097], [10.738, 4.329, 3.793], [2.952, 10.722, 5.847], [4.174, 4.182, 7.581], [2.351, 5.094, 1.872], [6.147, 2.612, 9.444], [1.154, 1.668, 2.536], [8.262, 7.226, 0.787], [10.497, 9.004, 2.222], [4.412, 2.057, 5.904], [6.176, 3.566, 4.343], [7.22, 6.66, 4.38], [6.851, 9.738, 2.764], [10.264, 5.541, 0.124], [0.235, 0.485, 10.707], [1.526, 5.33, 9.588], [6.891, 0.174, 0.002], [6.927, 0.921, 5.219], [5.711, 6.848, 2.272]], "Sn": [[10.302, 7.56, 0.79], [1.945, 9.672, 7.287], [3.108, 8.805, 0.149], [5.41, 3.696, 0.21], [0.021, 8.749, 4.288], [1.242, 5.698, 3.303], [6.113, 8.185, 3.718], [5.378, 10.84, 1.337], [2.348, 0.629, 9.969], [0.282, 2.166, 7.0], [8.068, 0.194, 3.675], [5.081, 2.257, 7.763], [3.47, 4.041, 5.668], [4.975, 2.494, 3.109], [2.275, 1.057, 4.253], [3.268, 7.216, 5.195], [8.089, 2.999, 8.633], [8.146, 1.54, 0.848], [8.206, 5.233, 0.564], [9.04, 5.69, 4.011], [5.026, 10.797, 5.581], [7.788, 2.863, 5.386], [2.58, 3.764, 8.907], [0.472, 10.769, 1.784]]}}, "run_times": ["r²SCAN response to a field in our DFT code, 4 runs (98 to 103 atoms): 26 to 31 s each on one H100."]}